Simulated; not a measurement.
{"formula": "RbNiCrCl6", "space_group": "P312", "property": "band gap", "method": {"name": "HSE06, without phonons or spin–orbit coupling", "program": "dft", "known_error": "In our tests on 44 magnetic insulators of 3d metals, HSE06 missed the measured gap, mostly an edge of absorption, by 0.7 eV on average, and was usually too wide."}, "notes": ["The least direct gap is taken within one spin.", "HSE06's band edges were sought on its k-mesh, at points where the ground state's bands lie at or near their edges, and where its own levels pointed to a narrower gap. So a place that symmetry doesn't fix is usually taken from those bands, and is only rough.", "Excitations within a partly filled d shell can absorb light far below this gap.", "Coordinates of k are in the reciprocal axes of the conventional cell.", "The remaining notes are on the crystal's structure and ground state.", "r²SCAN+U+rVV10 can choose the wrong magnetic order, or give one to a crystal that really has none."], "caution": "The crystal's structure or ground state is in some doubt; see the notes after the results.", "structure": {"cell": {"a": 6.144, "c": 7.353}, "sites": [["Rb", "1a", 0, 0, 0], ["Ni", "1d", "1/3", "2/3", 0.5], ["Cr", "1f", "2/3", "1/3", 0.5], ["Cl", "6l", 0.3667, 0.0061, 0.3165]], "relaxed_in": "r²SCAN+U+rVV10 (U = 2.4 eV on Ni and 1 eV on Cr)", "starting_structure": "a calculated one from the Alexandria database"}, "values": {"band_gap_eV": 3.99, "gap_type": "between opposite spins", "valence_top_at": "near k = (0, 0, 0.1)", "conduction_bottom_at": "near k = (0.33, 0.29, 0.28)", "least_direct_gap_eV": 4.16, "least_direct_gap_at": "near k = (0.33, 0.33, 0.14)", "sizes_of_the_largest_moments_within_atomic_spheres_μB": {"Cr": 2.77, "Ni": 1.69}}, "ground_state": {"method": "r²SCAN+U+rVV10", "program": "dft", "energy_above_hull_meV_per_atom": 36, "band_gap_eV": 2.93, "magnetic_order": "ferrimagnetic", "kind_of_order_is_decided_in_this_method": false}, "notes_on_the_results": {"notes": ["The valence top is in the minority spin, and the conduction bottom in the other.", "The remaining notes are on the crystal's structure and ground state.", "The magnetic order is undecided, since the lowest states are too close to rank with confidence."]}, "run_times": {"this_property": ["HSE06 single point with band energies (9 atoms, 48 k-points, bands at 6 k-points, spin-polarised): 74 s on 16 vCPUs (Intel Xeon)."]}}